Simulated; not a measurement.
{"film": "amorphous In–Ga–Zn oxide (In:Ga:Zn = 2:3:1)", "defect": "an oxygen vacancy", "method": "Plane-wave PAW DFT in VASP 6.6.1, with the potentials In_d, Ga_d_GW, Zn, O and H, at 450 eV, in a periodic amorphous cell of about 72 metal atoms, made self-consistent at the one k-point (¼, ¼, ¼). Each run begins with a rough one in PBEsol, which in a charged cell gives a BRMIX warning, as it starts from neutral atoms. Every run is a single point at a structure that r²SCAN relaxed in our DFT code, in a cell that a learned potential had quenched. A defect's structure is a minimum from a search about one site. It needn't be the lowest there, nor its charge the stable one. The cell has one defect for about 100 O, and a uniform background cancels any charge. Its O are matched to the perfect film's by the least movement, which also names any vacant site, and a distance from the defect is from the nearest of that site and its H. r²SCAN and LAK are meta-GGAs, and HSE06 is a screened hybrid. A quadrupole coupling, as NMR sees it, is C_Q = eQV_zz/h, where V_zz is the largest principal value in size of the electric field gradient at the nucleus, with the atoms at rest and no spin. η is that tensor's asymmetry, from 0 to 1, and near 1 the sign of C_Q means little. Q is 2.85783 for ²H, −25.58 for ¹⁷O, 772 for ¹¹⁵In, 107 for ⁷¹Ga and 122 for ⁶⁷Zn, in mb (Pyykkö, Mol. Phys. 116, 1328, 2018), the last good to 8%. The cores are frozen, so their polarisation is left out. The atoms described are any H, any hydroxyl's O, the nearest metal to any H on metal and, where electrons are trapped, the nearby metal or pair of metals whose spheres gain most s electrons in r²SCAN. Beside an H, those must also match the metals that hold the electrons in our DFT code. If that leaves no O or no metal, the most changed one is added, which is that within 4 Å whose 1s level the defect moves most, up or down. In, Ga and Zn count as bonded to O within 2.65, 2.35 and 2.5 Å, and to H within 2.45, 2.2 and 2.25, and H to O within 1.3.", "film's_making": "The film is modelled by 8 cubic, periodic and stoichiometric cells of 174 atoms, with no surface and no hydrogen of their own. A learned potential cooled each from a melt, at 10 K/ps from 1,900 to 700 K, at no pressure. r²SCAN relaxed the cells to zero pressure, though a cube keeps a shear stress of about 1 GPa, and aged them: it put a vacancy (neutral, and +2) or a proton at each O, or a hydride beside each metal atom, relaxed, undid that and relaxed again, and kept any form that was over 0.04 eV lower with no O–O or metal–metal bond. A wider search can still find lower ones. A sputtered or ALD film isn't made so, and its structure may differ.", "known_errors": "Against PySCF's r²SCAN with all electrons in 11 small molecules, the gradients at In, Ga and Zn were on average 10 to 12% too small with the usual potentials, and 2 to 4% with semicore ones, which free the next s and p shells. With either they were about 4% too small at O, and 3% too large at H. In four cells of amorphous InGaZnO₄, semicore potentials raised In's by 10%, Ga's by 9% and Zn's by 4%. No value here is corrected for that. In five defects' cells with the usual potentials, a cutoff of 600 eV or four k-points moved an element's in r²SCAN by under 1% on average. No larger cell was tried, and no second code has repeated a film.", "lab_check": "Against seven measured couplings of Zn, Ga and O in crystalline oxides and hydroxides, r²SCAN's median miss was 20%, which misses our bar of 15%, LAK's 20% and HSE06's 18%. r²SCAN's were 20 to 26% too small at three Ga, 43% at the one Zn, and up to 17% too large at three O. With semicore potentials, which we tried afterwards, its median miss was 18%. We found none at In or H, or in a film.", "series": "Quadrupole couplings: oxygen vacancies in amorphous In–Ga–Zn oxide (In:Ga:Zn = 2:3:1)", "cell": {"name": "cell 1, site 167", "atoms_with_no_defect": "In24 Ga36 Zn12 O102", "side_Å": 13.03, "film's_density_g/cm³": 5.81}, "charge": "0", "metals_about_the_vacant_site_in_the_perfect_film": "InGa3", "atoms_within_4_Å_of_the_defect_or_described_below,_by_their_numbers_in_this_cell,_xyz_in_Å": "the vacant site: 0.00 0.00 0.00; In 7: -0.95 -0.61 1.37; O 166: 1.72 -0.44 -0.72; Ga 55: -1.54 0.97 -0.80; Ga 46: 1.58 1.42 -0.75; Ga 56: 0.51 -1.34 -1.80; O 120: -0.08 2.11 -0.93; O 129: -1.11 -0.46 -2.03; O 152: 0.21 -2.31 2.00; O 94: -3.19 0.85 0.11; O 145: -0.10 -3.04 -1.36; O 171: 2.72 2.00 0.60; O 111: -2.63 -2.01 1.15; Zn 68: 2.21 -1.67 2.18; Zn 69: 0.51 -3.47 0.43; O 158: -1.69 0.22 3.11; O 72: 1.62 -0.18 3.26; Zn 70: 3.32 -1.71 -0.54; O 100: 2.56 1.94 -2.24", "about_this_form": ["In r²SCAN this form's highest filled level lies 0.3 to 0.7 eV under the conduction edge. "], "nuclei": [{"nucleus": "¹⁷O of atom 100", "is": "the most changed O within 4 Å", "neighbours_(and_how_many_O_each_metal_has)": "Ga at 1.85 Å (4 O), Ga at 1.86 Å (4 O), In at 2.13 Å (5 O)", "from_the_defect_Å": 3.92, "in_the_perfect_film": "Ga at 1.81 Å (4 O), Ga at 1.92 Å (5 O), In at 2.12 Å (6 O)", "moved_from_there_Å": 0.2, "in_the_perfect_film_in_r²SCAN": {"C_Q_MHz": 5.0, "η": 0.55}, "C_Q_MHz": {"r²SCAN": 5.63, "LAK": 5.21, "HSE06": 5.84}, "η": {"r²SCAN": 0.4, "LAK": 0.42, "HSE06": 0.4}}, {"nucleus": "¹¹⁵In of atom 7", "is": "a metal with a share of the trapped electrons", "neighbours": "O at 2.08, 2.15 and 2.20 Å; nearest metal Ga at 2.75 Å", "from_the_defect_Å": 1.77, "in_the_perfect_film": "O at 2.01, 2.04, 2.08, 2.21 and 2.32 Å; nearest metal Zn at 3.16 Å", "moved_from_there_Å": 0.47, "s_electrons_gained_in_r²SCAN": 0.2, "in_the_perfect_film_in_r²SCAN": {"C_Q_MHz": -226, "η": 0.62}, "C_Q_MHz": {"r²SCAN": -281, "LAK": -298, "HSE06": -309}, "η": {"r²SCAN": 0.73, "LAK": 0.69, "HSE06": 0.7}}], "other_atoms_within_4_Å": {"columns": "the atom (and its neighbours), its distance from the defect in Å, C_Q in MHz in the perfect film in r²SCAN, the same here in r²SCAN, LAK and HSE06, and η here in r²SCAN", "rows": ["O 166 (Ga2Zn, was InGa2Zn) 1.92 3.57 5.00 4.70 5.23 0.46", "Ga 55 (4 O, was 5 O) 1.99 -21.2 -25.8 -25.4 -26.6 0.31", "Ga 46 (4 O, was 5 O) 2.25 -17.0 -14.2 -14.3 -14.8 0.13", "Ga 56 (4 O, was 5 O) 2.30 16.2 18.3 18.3 18.9 0.19", "O 120 (Ga2Zn) 2.31 4.69 5.29 4.80 5.47 0.62", "O 129 (Ga3) 2.36 5.14 6.01 5.61 6.21 0.43", "O 152 (InGaZn2) 3.06 2.82 -2.95 -2.87 -3.03 0.57", "O 94 (In2Ga) 3.30 4.92 5.26 4.92 5.52 0.50", "O 145 (InGaZn2) 3.34 4.28 3.62 3.42 3.74 0.96", "O 171 (Ga3) 3.43 5.88 5.41 5.09 5.57 0.50", "O 111 (In3) 3.50 5.44 5.07 4.58 5.40 0.92", "Zn 68 (5 O) 3.53 17.8 19.9 20.5 -20.3 0.98", "Zn 69 (4 O) 3.53 25.6 23.6 23.9 23.9 0.34", "O 158 (In3) 3.55 5.57 5.23 4.76 5.50 0.21", "O 72 (Ga2Zn, was InGaZn) 3.64 -4.77 5.02 4.79 5.17 0.89", "Zn 70 (4 O) 3.77 -26.3 -27.7 -27.9 -28.9 0.10"]}, "run_times": ["r²SCAN ground state, with core levels and field gradients, in VASP, 2 runs (173 to 174 atoms): 422 to 530 s each on 16 vCPUs (AMD EPYC).", "LAK ground state, with core levels and field gradients, in VASP (173 atoms): 1,147 s on 16 vCPUs (AMD EPYC).", "HSE06 ground state, with core levels and field gradients, in VASP (173 atoms): 2,831 s on 16 vCPUs (Intel Xeon)."]}